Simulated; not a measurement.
{"formula": "SrGeN2", "space_group": "I-42d", "property": "second-order optical susceptibility", "method": {"name": "r²SCAN perturbation theory to third order, for the electrons at low frequency with the ions held", "program": "The DFT code, with our own scripts for the figures over directions", "known_error": "In our tests on 17 crystals with gaps over 1.5 eV in r²SCAN, a main entry was typically 15% from the one measured with infrared light and at worst 3 times it, in NaNO₂, and small entries were far rougher."}, "notes": ["The response has local fields but no excitons, and keeps r²SCAN's own gap, which is about 3.2 eV on its k-mesh, though a mesh can miss the band edges.", "d is half of χ⁽²⁾, in Voigt's notation with x, y and z along a, b and c. Symmetry, and Kleinman's at low frequency, gives the entries that aren't listed, and all change sign in the inverted crystal.", "A powder's d is Kurtz and Perry's root mean square over orientations, which ignores phase matching. The largest d is a size, without its sign.", "The remaining notes are on the crystal's structure and ground state.", "The gap in r²SCAN is typically 20 to 30% too narrow, by our tests."], "structure": {"cell": {"a": 5.646, "c": 7.19}, "sites": [["Sr", "4a", 0, 0, 0], ["Ge", "4b", 0, 0, 0.5], ["N", "8d", 0.3499, 0.25, 0.125]], "relaxed_in": "r²SCAN", "starting_structure": "a calculated one from the Open Quantum Materials Database"}, "values": {"powder_d_pm_per_V": 9.36, "largest_d_with_pump_and_harmonic_polarised_alike_pm_per_V": 12.8, "light_polarised_for_that_d": "at θ = 55° from z and φ = 45° from x", "d_pm_per_V": {"d14": 11.1}, "refractive_indices_for_light_polarised": {"across c": 2.332, "along c": 2.222}, "miller_ratio_pm_per_V": 0.12}, "ground_state": {"method": "r²SCAN", "program": "dft", "energy_above_hull_meV_per_atom": 23, "magnetic_order": "none"}, "notes_on_the_results": {"notes": ["Miller's ratio is the powder's d over the cube of the mean linear susceptibility. The run bounds its own numerical error at 0.01 pm/V in an entry of d.", "The remaining notes are on the crystal's structure and ground state.", "The crystal lies 23 meV per atom above another structure of this formula, one from Alexandria in space group C2/c."]}, "run_times": {"this_property": ["r²SCAN DFPT Raman tensors and χ⁽²⁾ with their ground state (8 atoms, 3×3×3 k-mesh, 5×5×5 k-mesh for the density and further k-points of its own for the field's response): 26 s on 16 vCPUs (Intel Xeon)."]}}